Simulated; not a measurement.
{"formula": "MoBe12", "space_group": "I4/mmm", "property": "Bader charges", "method": {"name": "r²SCAN, with Bader's analysis of the density", "program": "our DFT code", "known_error": "In our tests on over 100 crystals, our DFT code's and VASP's mean charges of an element differed by 0.01 e in the median, and by about 0.3 e at most, in perchlorates, where our DFT code's match a calculation with all the electrons."}, "notes": ["Sites are numbered by element in the order of the structure's list, and are given only where an element's atoms differ by 0.05 e or more.", "A Bader charge is not an oxidation state: in a salt it's usually smaller, and in an alloy it also counts how the atoms share the space.", "Our own script averages the atoms' charges, and gives any maximum of the density on a bond between two like atoms of a non-metal or metalloid to those atoms.", "Electrons between the atoms, as in an electride, count as an atom's unless the density has a maximum there."], "structure": {"cell": {"a": 7.21, "c": 4.195}, "sites": [["Mo", "2a", 0, 0, 0], ["Be", "8f", 0.25, 0.25, 0.25], ["Be", "8i", 0.3505, 0, 0], ["Be", "8j", 0.2893, 0.5, 0]], "relaxed_in": "r²SCAN", "starting_structure": "a calculated one from the Materials Project"}, "values": {"mean_charges_e": {"Mo": -0.52, "Be": 1.08}, "charges_of_unlike_sites_e": {"Be1": 1.22, "Be2": 0.87, "Be3": 1.15}, "mean_basin_volumes_Å3": {"Mo": 18.2, "Be": 3.8}, "electrons_outside_the_atoms_per_formula_unit": 12.45}, "ground_state": {"method": "r²SCAN", "program": "our DFT code", "energy_above_hull_meV_per_atom": 0, "magnetic_order": "none"}, "notes_on_the_results": {"notes": ["The density has maxima away from the nuclei, whose 12.45 electrons per formula unit belong to no atom.", "The basins leave out 41% of the cell, where the density is under 0.001 electrons per bohr³ or belongs to no atom."]}, "run_times": {"this_property": ["Our DFT code, r²SCAN single point with Bader charges (13 atoms, 864 k-points): 1.7 min on 4 vCPUs (AMD EPYC)."]}}